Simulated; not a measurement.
{"material": "AlN with Mg on 8.33% of the cation sites and Hf on 8.33% of the cation sites, stress-free", "series": ["AlN with 4 Mg on cation sites and 4 X on cation sites, in a cell of 48 formula units, stress-free: the element X changes", "AlN with n Mg on cation sites and n Hf on cation sites, in a cell of 48 formula units, stress-free: the number n changes", "Wurtzites with 4 Mg on cation sites and 4 Hf on cation sites, in a cell of 48 formula units, stress-free: the host changes", "AlN with 4 X on cation sites and 4 Hf on cation sites, in a cell of 48 formula units, stress-free: the element X changes"], "method": "Plane-wave PAW DFT in our DFT code, with static nuclei, in a neutral periodic cell of 48 formula units, Al40Mg4Hf4N48. Structures were searched with the learned potential PET-MAD, which also proposed the steps, and relaxed on r²SCAN+rVV10's forces at the k-point (¼, ¼, ¼). Values in r²SCAN, PBEsol and LDA are each relaxed again in that functional, on its own lattice, and HSE06's are single points on the r²SCAN+rVV10 structures. Energies, gaps and charges are taken on four k-points that include Γ, after a search for lower electronic states, which also tries spin in the main method, and in the others if the gap is narrow. A gap is between the last filled and the first empty level there, a defect's included. The smooth cutoff is centred at 570 eV, or 510 eV in HSE06. The cell's size and c/a are free, and it keeps its hexagonal or cubic shape. The cations are in one fixed quasi-random arrangement. Coordinations are Hoppe's effective ones, with their weighted bond lengths. The layered structure is the wurtzite's own cell, relaxed with each column's mean buckling held at zero, so it needn't be a minimum. Rock salt and zinc blende have a quasi-random arrangement of their own. Two cells' levels are lined up by the mean electrostatic potential at their N atoms. There is no vibrational, surface or interface energy.", "known_errors": ["The checks against measurements give mean differences, for r²SCAN+rVV10 unless another method is named. Our marks were set beforehand. A value's is in brackets, and changes between compositions or stresses have to be within 50% of their size, with 80% going the right way.", "The lattice constant a, against AlScN and GaScN films: 0.8% off on 13 values (mark 1%); the changes are 31% off; 9 of 9 go the right way. This met our marks.", "The ratio c/a, against AlScN, AlBN, GaScN and ZnMgO films: 0.9% off on 20 values (mark 1.5%); the changes are 33% off; 12 of 12 go the right way. This met our marks.", "The HSE06 gap, against AlScN, AlBN, AlYN and ZnMgO films: 12% off on 13 values (mark 10%); the changes are 39% off; 7 of 8 go the right way. This missed our marks.", "The dopant's share past which rock salt is lower than wurtzite, against where it first appears in films: 33% off on 4 values (mark 25%). This missed our marks. It's 49% against 35 to 40% in AlScN, 37% against 58% in ZnMgO, and 19% against 30% in AlCrN.", "Other dopants weren't checked, nor the effects of vacancies or strain.", "VASP's r²SCAN+rVV10 differs by 1% on 7 energies (of 339 meV per formula unit on average).", "In undoped crystals, on 33 energies (of 350 meV per formula unit on average), the differences from the RPA are 3% for r²SCAN+rVV10, 5% for r²SCAN, 9% for PBEsol, 6% for LDA and 4% for HSE06.", "A doped cell's stress-free phases are searched twice, the second time harder. So a lower form may remain.", "Another quasi-random arrangement of the dopants changed 36 energies between phases by 5% on average, and 27 meV per formula unit at most."], "energy_over_the_wurtzite_phase_meV_per_formula_unit": {"layered hexagonal (held flat)": {"r²SCAN+rVV10": 145.3, "r²SCAN": 155.3, "PBEsol": 114.5, "LDA": 109.2, "HSE06": 143.9, "methods_agree_on_the_sign": "yes"}, "rock salt": {"r²SCAN+rVV10": 212.2, "r²SCAN": 255.3, "PBEsol": 129.7, "LDA": 114.1, "HSE06": 209.5, "methods_agree_on_the_sign": "yes"}, "zinc blende": {"r²SCAN+rVV10": 54.0, "r²SCAN": 53.8, "PBEsol": 49.9, "LDA": 51.0, "HSE06": 58.8, "methods_agree_on_the_sign": "yes"}}, "lowest_of_these": {"r²SCAN+rVV10": "wurtzite", "r²SCAN": "wurtzite", "PBEsol": "wurtzite", "LDA": "wurtzite", "HSE06": "wurtzite"}, "changes": {"from": "AlN, stress-free", "the layered hexagonal (held flat) phase's energy over the wurtzite phase's, in meV per formula unit": {"r²SCAN+rVV10": -72.1, "r²SCAN": -72.1, "PBEsol": -70.2, "LDA": -72.0, "HSE06": -72.0, "methods_agree_on_the_sign": "yes"}, "the rock salt phase's energy over the wurtzite phase's, in meV per formula unit": {"r²SCAN+rVV10": -88.7, "r²SCAN": -86.9, "PBEsol": -79.0, "LDA": -79.9, "HSE06": -80.9, "methods_agree_on_the_sign": "yes"}, "the zinc blende phase's energy over the wurtzite phase's, in meV per formula unit": {"r²SCAN+rVV10": 6.1, "r²SCAN": 5.5, "PBEsol": 5.4, "LDA": 5.9, "HSE06": 6.5, "methods_agree_on_the_sign": "yes"}, "the wurtzite phase's gap, in eV": {"r²SCAN+rVV10": -1.73, "r²SCAN": -1.72, "PBEsol": -1.4, "LDA": -1.72, "HSE06": -1.68, "methods_agree_on_the_sign": "yes"}, "the wurtzite phase's last filled and first empty levels, in eV": {"HSE06": [0.47, -1.21]}}, "phases": {"wurtzite": {"search": "PET-MAD relaxed 51 starts, of which 51 kept this phase, and r²SCAN+rVV10 refined 2.", "r²SCAN+rVV10": {"a_A": 3.171, "c_A": 4.999, "c_over_a": 1.576, "mean_u": 0.3864, "least_and_most_buckling_of_a_column_A": [0.34, 0.64], "volume_per_cation_site_A3": 21.77, "by_element": {"Al": {"coordination": 4.0, "bond_A": 1.896, "bader_charge_e": 2.5}, "Mg": {"coordination": 4.0, "bond_A": 2.053, "bader_charge_e": 1.7}, "Hf": {"coordination": 4.0, "bond_A": 2.038, "bader_charge_e": 2.33}, "N": {"coordination": 3.9, "bond_A": 1.914, "bader_charge_e": -2.42}}}, "r²SCAN": {"a_A": 3.175, "c_A": 5.008}, "PBEsol": {"a_A": 3.18, "c_A": 5.004}, "LDA": {"a_A": 3.155, "c_A": 4.962}, "gap_eV": {"r²SCAN+rVV10": 3.16, "r²SCAN": 3.18, "PBEsol": 2.71, "LDA": 2.7, "HSE06": 3.95}}, "layered hexagonal (held flat)": {"r²SCAN+rVV10": {"a_A": 3.347, "c_A": 4.222, "c_over_a": 1.262, "mean_u": 0.5, "least_and_most_buckling_of_a_column_A": [0.0, 0.0], "volume_per_cation_site_A3": 20.48, "by_element": {"Al": {"coordination": 4.5, "bond_A": 1.953, "bader_charge_e": 2.52}, "Mg": {"coordination": 4.9, "bond_A": 2.081, "bader_charge_e": 1.71}, "Hf": {"coordination": 4.8, "bond_A": 2.072, "bader_charge_e": 2.35}, "N": {"coordination": 4.6, "bond_A": 1.971, "bader_charge_e": -2.44}}}, "r²SCAN": {"a_A": 3.35, "c_A": 4.23}, "PBEsol": {"a_A": 3.358, "c_A": 4.223}, "LDA": {"a_A": 3.332, "c_A": 4.182}, "gap_eV": {"r²SCAN+rVV10": 2.64, "r²SCAN": 2.66, "PBEsol": 2.23, "LDA": 2.18, "HSE06": 3.43}, "last_filled_and_first_empty_levels'_shifts_from_the_wurtzite_phase_eV": {"HSE06": [0.89, 0.37]}}, "rock salt": {"search": "PET-MAD relaxed 51 starts, of which 51 kept this phase, and r²SCAN+rVV10 refined 2.", "r²SCAN+rVV10": {"a_A": 4.118, "volume_per_cation_site_A3": 17.46, "by_element": {"Al": {"coordination": 5.9, "bond_A": 2.038, "bader_charge_e": 2.54}, "Hf": {"coordination": 5.9, "bond_A": 2.128, "bader_charge_e": 2.4}, "Mg": {"coordination": 5.9, "bond_A": 2.125, "bader_charge_e": 1.71}, "N": {"coordination": 5.9, "bond_A": 2.051, "bader_charge_e": -2.46}}}, "r²SCAN": {"a_A": 4.123}, "PBEsol": {"a_A": 4.126}, "LDA": {"a_A": 4.091}, "gap_eV": {"r²SCAN+rVV10": 2.66, "r²SCAN": 2.68, "PBEsol": 2.15, "LDA": 2.1, "HSE06": 3.4}, "last_filled_and_first_empty_levels'_shifts_from_the_wurtzite_phase_eV": {"HSE06": [0.5, -0.04]}}, "zinc blende": {"search": "PET-MAD relaxed 51 starts, of which 51 kept this phase, and r²SCAN+rVV10 refined 2.", "r²SCAN+rVV10": {"a_A": 4.439, "volume_per_cation_site_A3": 21.86, "by_element": {"Al": {"coordination": 4.0, "bond_A": 1.898, "bader_charge_e": 2.49}, "Hf": {"coordination": 4.0, "bond_A": 2.029, "bader_charge_e": 2.29}, "Mg": {"coordination": 4.0, "bond_A": 2.052, "bader_charge_e": 1.69}, "N": {"coordination": 3.9, "bond_A": 1.915, "bader_charge_e": -2.4}}}, "r²SCAN": {"a_A": 4.445}, "PBEsol": {"a_A": 4.448}, "LDA": {"a_A": 4.412}, "gap_eV": {"r²SCAN+rVV10": 2.61, "r²SCAN": 2.65, "PBEsol": 2.11, "LDA": 2.12, "HSE06": 3.33}, "last_filled_and_first_empty_levels'_shifts_from_the_wurtzite_phase_eV": {"HSE06": [0.17, -0.45]}}}, "r²SCAN+rVV10_structure_of_the_wurtzite_phase": {"cell_A": [[9.513, 0.0, 0.0], [0.0, 10.985, 0.0], [0.0, 0.0, 9.998]], "fractional_positions": {"Al": "0.9997 0.9997 0.9984; 0.1657 0.2465 0.9980; 0.0018 0.1615 0.2510; 0.1639 0.4076 0.2490; 0.9988 0.9988 0.5020; 0.1636 0.2451 0.5023; 0.9996 0.1655 0.7500; 0.1641 0.4120 0.7522; 0.0055 0.5026 0.9943; 0.1598 0.7558 0.9954; 0.0019 0.6725 0.2544; 0.1624 0.9249 0.2521; 0.9966 0.5006 0.5082; 0.1605 0.7584 0.5054; 0.0002 0.6685 0.7495; 0.1652 0.9200 0.7508; 0.3325 0.0001 0.9973; 0.5013 0.2485 0.9992; 0.3319 0.1678 0.2497; 0.5010 0.4028 0.2484; 0.5024 0.2428 0.5023; 0.3342 0.1627 0.7505; 0.3325 0.4921 0.0010; 0.4996 0.7558 0.9906; 0.5017 0.9293 0.2547; 0.5032 0.7585 0.5098; 0.4983 0.9196 0.7509; 0.8325 0.2455 0.9932; 0.6662 0.1592 0.2524; 0.6692 0.9981 0.5024; 0.8334 0.2453 0.5058; 0.6651 0.1654 0.7502; 0.8351 0.4163 0.7546; 0.6625 0.4986 0.9901; 0.8394 0.7534 0.9934; 0.8361 0.9236 0.2527; 0.6721 0.4986 0.5123; 0.8368 0.7529 0.5075; 0.6701 0.6695 0.7515; 0.8358 0.9179 0.7513", "Mg": "0.3321 0.0026 0.4990; 0.5011 0.4101 0.7517; 0.3308 0.6695 0.7570; 0.6673 0.0003 0.9959", "Hf": "0.3277 0.6707 0.2276; 0.3322 0.4966 0.4946; 0.8376 0.4127 0.2427; 0.6689 0.6733 0.2467", "N": "0.9991 0.0025 0.1897; 0.1620 0.2472 0.1891; 0.9975 0.1651 0.4415; 0.1488 0.4107 0.4379; 0.9989 0.0028 0.6912; 0.1648 0.2479 0.6927; 0.9999 0.1661 0.9403; 0.1661 0.4137 0.9437; 0.0137 0.5087 0.1875; 0.1511 0.7622 0.1875; 0.9986 0.6641 0.4436; 0.1532 0.9143 0.4368; 0.0001 0.4993 0.6969; 0.1547 0.7573 0.6917; 0.0012 0.6654 0.9400; 0.1650 0.9188 0.9432; 0.3313 0.0023 0.1936; 0.5030 0.2424 0.1918; 0.3316 0.1832 0.4355; 0.5178 0.4111 0.4399; 0.3304 0.9990 0.7027; 0.4994 0.2355 0.6871; 0.3327 0.1680 0.9441; 0.4975 0.4158 0.9563; 0.3328 0.4835 0.2023; 0.5019 0.7680 0.1839; 0.3332 0.6794 0.4395; 0.5119 0.9134 0.4402; 0.3209 0.4943 0.6904; 0.5109 0.7543 0.6951; 0.3297 0.6634 0.9767; 0.4885 0.9136 0.9380; 0.6700 0.9989 0.2020; 0.8343 0.2373 0.1875; 0.6706 0.1651 0.4428; 0.8343 0.4152 0.4476; 0.6700 0.9995 0.6939; 0.8344 0.2514 0.6944; 0.6664 0.1786 0.9366; 0.8365 0.4177 0.9515; 0.6565 0.4961 0.1856; 0.8457 0.7571 0.1880; 0.6688 0.6650 0.4504; 0.8350 0.9146 0.4437; 0.6791 0.5054 0.6977; 0.8352 0.7508 0.6948; 0.6683 0.6678 0.9488; 0.8460 0.9119 0.9376"}}, "run_times": ["one phase's search with PET-MAD, and its r²SCAN+rVV10 relaxations in our DFT code, 6 runs (96 atoms): 104 to 223 s each on 8 vCPUs (AMD EPYC).", "one route's r²SCAN+rVV10 relaxations and elastic bands in our DFT code, with starts and steps from PET-MAD (96 atoms): 896 s on 8 vCPUs (AMD EPYC).", "r²SCAN+rVV10 single points in our DFT code, with a search for lower electronic states and Bader charges (96 atoms): 386 s on 16 vCPUs (AMD EPYC).", "the phases, bands and saddle relaxed again in r²SCAN, in our DFT code, with steps from PET-MAD (96 atoms): 656 s on 8 vCPUs (AMD EPYC).", "r²SCAN single points in our DFT code, with a search for lower electronic states (96 atoms): 156 s on 16 vCPUs (AMD EPYC).", "the phases, bands and saddle relaxed again in PBEsol, in our DFT code, with steps from PET-MAD (96 atoms): 438 s on 8 vCPUs (AMD EPYC).", "PBEsol single points in our DFT code, with a search for lower electronic states (96 atoms): 44 s on 16 vCPUs (AMD EPYC).", "the phases, bands and saddle relaxed again in LDA, in our DFT code, with steps from PET-MAD (96 atoms): 589 s on 8 vCPUs (AMD EPYC).", "LDA single points in our DFT code, with a search for lower electronic states (96 atoms): 33 s on 16 vCPUs (Intel Xeon).", "HSE06 single points in our DFT code, with a search for lower electronic states (96 atoms): 31 s on one H200."]}